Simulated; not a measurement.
{"formula": "YbIn3", "space_group": "Pm-3m", "property": "relaxed structure and ground state", "method": {"name": "vdW-DF-cx", "program": "VASP 6.6.1", "in_general": "The crystal is relaxed with density functional theory in VASP, a plane-wave PAW code, using vdW-DF-cx, a nonlocal van der Waals functional, with spin. DFT starts from a learned potential's guess (PET-MAD or PET-OMat) where that lies near the starting structure, and from the starting structure too where the guess goes far. A few collinear magnetic orders are tried wherever a moment survives, and the relaxation keeps the starting symmetry unless such an order lowers it. All this is at 0 K, for perfectly ordered crystals, without zero-point energy, spin–orbit coupling or a Hubbard U. VASP gives the energies, forces and stresses, and our own optimiser moves the atoms and the cell, with the stress corrected for the finite cutoff."}, "notes": ["Yb's 4f electrons are in the valence. Functionals often place such levels poorly, and we haven't tested vdW-DF-cx on them."], "structure": {"cell": {"a": 4.566}, "sites": [["Yb", "1a", 0, 0, 0], ["In", "3c", 0, 0.5, 0.5]], "relaxed_in": "vdW-DF-cx", "starting_structure": "a measured one from the Crystallography Open Database", "before_relaxation": {"space_group": "Pm-3m", "cell": {"a": 4.611}, "sites": [["Yb", "1a", 0, 0, 0], ["In", "3c", 0, 0.5, 0.5]]}}, "values": {"volume_Å3_per_atom": 23.8, "density_g_per_cm3": 9.03, "formation_energy_eV_per_atom": -0.419, "band_gap_eV": 0.0, "magnetic_order": "none"}, "measured": ["Measured at an unlisted temperature: a = 4.611 Å (Buschow et al., Journal of Chemical Physics 50, 137, 1969; COD 1537967). The relaxed volume is 2.9% smaller."], "notes_on_the_results": {"notes": ["Relaxed YbIn₃: space group Pm-3m, 4 atoms in the primitive cell, 23.80 Å³ per atom, 9.03 g/cm³", "Neighbours: Yb has 12 In at 3.23 Å [cuboctahedron]. In has 4 Yb at 3.23 Å and 8 In at 3.23 Å [cuboctahedron].", "Formation energy: −0.419 eV per atom, from fcc Yb (space group Fm-3m) and tetragonal In (space group I4/mmm).", "Magnetism: no moments survive from a start with parallel spins.", "Band gap (vdW-DF-cx): none, so it is a metal. The density of states at the Fermi level, averaged over about 0.1 eV, is 0.42 per eV per atom."]}, "run_times": {"this_calculation": ["VASP, vdW-DF-cx single point (4 atoms, 54 k-points, spin-polarised, light settings): 19 s on 16 vCPUs (AMD EPYC).", "The learned potential PET-OMat, finite-difference Hessian to precondition DFT's relaxation, 2 runs (4 atoms): 8 to 9 s each on 4 vCPUs (Intel Xeon).", "VASP, vdW-DF-cx relaxation, 2 runs (4 atoms): 5.5 min (1,024 k-points, 4 steps) and 7.6 min (256 k-points, 7 steps) on 16 vCPUs (AMD EPYC).", "VASP, vdW-DF-cx single point with band energies (4 atoms, 500 k-points, bands at 55 k-points): 1.9 min on 16 vCPUs (Intel Xeon).", "Together these used 4.1 vCPU-hours."]}}